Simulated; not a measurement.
{"formula": "Hf2ZrS6", "space_group": "C2/m", "property": "spin–orbit splittings at the band edges", "method": {"name": "r²SCAN with spin–orbit coupling", "program": "dft", "known_error": "In our tests on 11 semiconductors with no atom heavier than tellurium, r²SCAN's split-off energies were typically 5% under the measured ones (in Carrier and Wei, arXiv:cond-mat/0403409), while its gaps are usually too narrow, and its spin splittings have had only one test against measurement (Sakano et al., arXiv:1205.3005)."}, "notes": ["The bands, and so the gap, were made self-consistent with spin–orbit coupling, with no atom moved.", "The crystal has an inversion, which with time reversal keeps every level twofold, so no band's spins are split.", "Coordinates of k are in the reciprocal axes of the conventional cell.", "The remaining notes are on the crystal's structure and ground state.", "The gap in r²SCAN+rVV10 is typically 20 to 30% too narrow, by our tests."], "values": {"r²SCAN_gap_without_the_coupling_eV": 1.2, "r²SCAN_gap_with_the_coupling_eV": 1.2, "valence_top_at": "near k = (0.32, 0.06, 0.13)", "conduction_bottom_at": "zone-boundary point k = (1, 0, 0)", "valence_spin_splitting_meV": 0, "valence_spin_splitting_coefficient_α_eV_Å": 0, "conduction_spin_splitting_meV": 0, "conduction_spin_splitting_coefficient_α_eV_Å": 0}, "structure": {"cell": {"a": 15.978, "b": 3.648, "c": 7.338, "beta": 103.73}, "sites": [["Hf", "4i", 0.3328, 0, 0.6663], ["Zr", "2a", 0, 0, 0], ["S", "4i", 0.1654, 0, 0.0913], ["S", "4i", 0.1691, 0, 0.5766], ["S", "4i", 0.4965, 0, 0.7533]], "relaxed_in": "r²SCAN+rVV10", "starting_structure": "a calculated one from the Alexandria database"}, "ground_state": {"method": "r²SCAN+rVV10", "program": "dft", "energy_above_hull_meV_per_atom": 8, "magnetic_order": "none"}, "notes_on_the_results": {"notes": ["Without the coupling, neither edge is a threefold level that lies clear of the other bands, so no split-off energy is given.", "The remaining notes are on the crystal's structure and ground state.", "Another structure of this formula, one from our own calculations in space group P-31m, lies 7 meV per atom below the crystal."]}, "run_times": {"this_property": ["r²SCAN single point, 2 runs (9 atoms): 8 s (60 k-points) and 15 s (200 k-points) on 4 vCPUs (AMD EPYC).", "r²SCAN single point with band energies, 4 runs (9 atoms, 60 k-points): from 10 s (bands at 15 k-points) to 22 s (bands at 105 k-points) on 4 vCPUs (AMD EPYC), summing to 61 s.", "r²SCAN+SOC single point with band energies (9 atoms, 60 k-points, with a search for the band edges over many further k-points): 29 s on 16 vCPUs (AMD EPYC).", "Together these used 13 vCPU-minutes."]}}